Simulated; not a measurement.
{"material": "amorphous Ta₆₀Ba₂₀La₁₀Si₁₀ oxide", "nominal_atomic_percent": {"Ba": 6.56, "La": 3.28, "O": 67.21, "Si": 3.28, "Ta": 19.67}, "how_its_cells_were_made": "The learned potential PET-MAD-S 1.6 cooled 6 melts of about 98 atoms (starting temperature 3900 to 4500 K) at 86 to 99 K/ps, with its pressure corrected to DFT's, to 45% of their starting temperature, and then to 300 K in a few ps. VASP, in r²SCAN+rVV10 without spin, then relaxed each glass's atoms and volume at 0 K. Springs kept the hot anions from pairing. So fast a quench leaves more disorder than a real glass has, and the composition may really crystallise or unmix.", "cell": "Number 1 of 6. One cell's values scatter about the glass's.", "atoms_in_the_cell": {"Ba": 7, "La": 3, "O": 65, "Si": 3, "Ta": 19}, "structure": {"method": "A learned potential's quench, last relaxed in r²SCAN+rVV10 by our DFT code.", "cubic_cell_side_angstrom": 11.129, "positions_angstrom": {"Ba": [[1.79, 0.87, 0.68], [8.58, 11.02, 0.54], [2.57, 4.99, 1.36], [5.4, 4.81, 7.76], [3.68, 8.14, 10.01], [5.97, 9.01, 6.37], [5.65, 2.14, 3.42]], "La": [[3.17, 6.75, 4.86], [1.74, 11.1, 4.44], [9.73, 6.98, 6.15]], "O": [[8.84, 4.93, 0.96], [6.34, 3.86, 0.65], [9.11, 10.42, 3.09], [6.44, 7.96, 3.25], [7.97, 10.94, 6.75], [4.48, 5.59, 10.83], [3.84, 2.59, 0.64], [0.94, 2.46, 5.56], [8.01, 5.17, 6.59], [5.03, 1.41, 9.26], [8.06, 0.57, 9.11], [2.06, 7.12, 2.93], [9.72, 2.97, 2.93], [2.9, 0.05, 9.7], [10.6, 9.17, 7.25], [0.04, 5.04, 2.72], [3.38, 9.65, 7.61], [0.71, 2.75, 8.41], [3.24, 2.28, 7.39], [10.09, 9.6, 9.97], [2.18, 4.08, 4.0], [1.44, 8.17, 0.49], [8.96, 2.33, 0.18], [6.46, 6.26, 1.54], [10.19, 8.07, 1.24], [5.64, 6.52, 5.41], [1.45, 8.68, 5.53], [2.18, 5.1, 9.02], [8.33, 8.96, 4.96], [9.58, 2.61, 6.81], [7.54, 9.42, 9.53], [7.76, 8.75, 1.45], [6.87, 2.91, 9.48], [9.99, 4.41, 4.92], [6.16, 0.97, 0.91], [7.08, 5.54, 10.07], [2.6, 4.93, 6.48], [10.5, 7.99, 3.73], [4.76, 3.78, 5.36], [3.45, 1.48, 4.79], [4.91, 8.79, 1.5], [1.6, 0.08, 7.06], [10.34, 0.37, 8.26], [9.26, 7.08, 9.74], [0.25, 5.91, 7.4], [6.2, 7.79, 10.86], [0.96, 3.33, 11.13], [2.59, 7.25, 7.35], [7.39, 4.29, 3.93], [1.08, 10.05, 2.5], [4.63, 5.55, 3.17], [0.96, 1.81, 2.97], [8.46, 6.47, 3.52], [9.71, 4.19, 9.34], [10.4, 0.34, 5.39], [0.3, 5.95, 10.65], [5.34, 0.22, 7.27], [8.3, 8.2, 7.6], [6.35, 10.73, 3.92], [3.72, 0.03, 2.61], [3.97, 9.07, 4.5], [6.91, 2.68, 6.82], [1.07, 8.29, 9.09], [5.87, 7.25, 8.27], [8.04, 1.73, 4.66]], "Si": [[1.84, 5.82, 7.6], [5.98, 5.44, 0.17], [6.34, 7.95, 1.38]], "Ta": [[5.45, 2.24, 10.99], [8.36, 3.8, 10.55], [1.47, 9.08, 7.33], [6.29, 5.99, 3.79], [3.09, 3.1, 5.62], [0.0, 1.59, 7.17], [0.4, 3.3, 3.86], [8.72, 8.49, 3.17], [8.37, 3.59, 5.71], [8.65, 11.12, 4.89], [10.88, 7.82, 10.48], [4.89, 9.87, 3.12], [7.39, 7.53, 9.32], [0.5, 4.28, 9.69], [3.5, 0.45, 8.05], [0.75, 8.27, 2.28], [9.08, 9.97, 8.34], [9.32, 4.78, 2.75], [6.72, 1.31, 8.09]]}}, "density": {"method": "The volume that VASP's r²SCAN+rVV10 gave after the learned potential's quench.", "known_error": "It was 4% from the measured density (root mean square) in 45 oxide glasses and dense films.", "g_per_cm3": 7.16}, "thermal_conductivity": {"method": "Calculated by the harmonic theory of Allen and Feldman, in r²SCAN+rVV10 without spin, by our plane-wave PAW DFT code. That relaxed the cell's atoms again at its volume, to 0.003 eV/Å, and found its force constants by perturbation theory, at 500 eV and Γ. They were interpolated to 4×4×4 wavevectors, with the long-ranged forces of the Born charges. A mode's diffusivity sums its couplings to the others by the heat flux, and we gave that sum's delta function a Gaussian's standard deviation of 1.1 meV, which is four spacings of the lower half of the modes. The modes have Bose–Einstein statistics, and the structure is frozen at every temperature. Anharmonicity, the long free paths of sound waves, any electrons' heat and a film's interfaces are left out.", "known_error": "It usually reads low, and it failed its check on films. For about 55 bulk oxide glasses at room temperature, it gave a median 0.8 of the measured value, and 0.65 to 1.1 for eight in ten. About a quarter of those were measured as diffusivities, which we multiplied by our own heat capacities. For 19 oxide and nitride films the median was 0.8 too, but that range was 0.5 to 1.6, and it predicted the changes between one laboratory's films no better than assuming none. In–Zn and In–Ga–Zn oxides read 0.45 to 0.75, and no oxide of Hf or Zr could be checked. Other temperatures are nearly unchecked, and the cold values can be much lower still, as Si₃N₄'s was at 100 K.", "at_300_k_w_per_m_k": 0.601, "along_x_y_and_z_at_300_k_w_per_m_k": [0.587, 0.646, 0.569], "by_temperature_w_per_m_k": {"100 K": 0.334, "150 K": 0.435, "200 K": 0.508, "250 K": 0.561, "300 K": 0.601, "400 K": 0.652, "500 K": 0.682, "600 K": 0.7}}, "dielectric_response": {"method": "Perturbation theory in r²SCAN+rVV10 by our DFT code, on a shifted 2×2×2 mesh, with the ions' part from the harmonic modes at Γ. One soft mode can dominate that part in a cell.", "known_error": "These weren't themselves checked against measurements. In 356 oxide cells both constants were a median 2% above those of a method in VASP, whose static constant erred by about 25% against measured oxides. That one was 1.6 to 1.8 times too high for five of nine films with much La or Zr, and only 0.4 to 0.6 of the four highest measured constants, those of Nb₂O₅, SrTa₂O₆, LaLuO₃ and a bismuth borate.", "electronic_dielectric_constant": 3.95, "static_dielectric_constant": 17.4, "mean_born_charges_e": {"Ba": 2.95, "La": 4.33, "O": -2.28, "Si": 3.44, "Ta": 5.49}}, "run_times": ["r²SCAN+rVV10 relaxation, perturbation theory with a field and Allen–Feldman sums in our DFT code (97 atoms): 599 s on 16 vCPUs (Intel Xeon)."]}